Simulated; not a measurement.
{"formula": "K2CrS3", "space_group": "C2/c", "property": "magnetic ordering temperature, exchange couplings and magnons", "method": {"name": "r²SCAN+rVV10 fit to collinear orders' energies, with a classical Monte Carlo", "program": "The DFT code and UppASD 6.0.2", "known_error": "On insulators in our tests, it came within a quarter of the measured ordering temperature for 8 of 17, and was mostly too high."}, "notes": ["These values belong to the calculated collinear order, which may well not be the real one, and another order would have others.", "The couplings are from the energies of collinear orders, with the relaxed crystal held. 14 runs were made, in cells of up to 24 atoms. The k-meshes have 32 to 64 points.", "The Curie–Weiss temperature is much rougher than an ordering temperature, and can have the wrong sign where couplings compete.", "A coupling's neighbours are the number of such pairs that an atom of its first site has, on average.", "With the same couplings, quantum spins S would have mean-field and Curie–Weiss temperatures (S + 1)/S times as large as these classical ones.", "For Cr, Mn, Fe and Ni, r²SCAN's couplings are about 1.2 to 2.2 times too strong (judging by Alaei et al., arXiv:2504.15764). Classical spins order too low, which partly hides that in the temperature.", "The remaining notes are on the crystal's structure and ground state.", "Without a U, the gap in r²SCAN+rVV10 of a compound with moments on an open d shell can be several times too narrow.", "r²SCAN+rVV10 can choose the wrong magnetic order, or give one to a crystal that really has none."], "caution": "Some of these results are doubtful; see the notes after them.", "structure": {"cell": {"a": 11.412, "b": 8.157, "c": 6.474, "beta": 97.42}, "sites": [["K", "8f", 0.1583, 0.1592, 0.1926], ["Cr", "4e", 0, 0.5772, 0.25], ["S", "4e", 0, 0.8435, 0.25], ["S", "8f", 0.1308, 0.4571, 0.488]], "relaxed_in": "r²SCAN+rVV10", "starting_structure": "a calculated one from the Alexandria database"}, "values": {"curie_temperature_K": null, "mean_field_temperature_K": 202, "curie_weiss_temperature_K": 202, "model_keeps_the_order": true, "magnon_bandwidth_meV": 104, "mean_spins_with_what_they_induce_μB": {"Cr": 2.0}, "chief_couplings": [{"pair": "Cr–Cr", "distance_Å": 3.47, "neighbours": 2, "J_meV": 26.1}]}, "ground_state": {"method": "r²SCAN+rVV10", "program": "dft", "energy_above_hull_meV_per_atom": 61, "magnetic_order": "ferromagnetic", "kind_of_order_is_decided_in_this_method": false}, "notes_on_the_results": {"notes": ["They are fitted to E = −Σ J e·e over pairs of unit vectors, so a positive J favours parallel spins. There are 5 couplings, out to 7.5 Å, which take in those of longer bonds. Of the couplings, 4 are too small to tell from none, and taken as none. The fit misses the energies by 1.3 meV per spin, where those energies span 54 meV per spin. So large a misfit could hide weak couplings that matter, so the results are rough.", "All of one atom's couplings add up to: Cr +52.2 meV.", "In the model this order is stable against every small turn, so no spiral, canting or other order lies lower.", "In a classical Monte Carlo (UppASD) it orders at 6.4 K, against 202 K in mean field. Its couplings of over a twentieth of the strongest join the spins only into chains. The Monte Carlo's figure then rests on what little holds the order together, and on the shape of the sample that was simulated, so it isn't given as a value. Whether and where the real crystal orders would also depend on quantum fluctuations and on the anisotropy, which is left out.", "The magnons are from linear spin-wave theory without anisotropy, and some spins twist almost freely, at least in one direction, so no stiffness is given for the long waves.", "The remaining notes are on the crystal's structure and ground state.", "The magnetic order is undecided, since the lowest states are too close to rank with confidence.", "The gap depends on the order: in r²SCAN+rVV10 and on the same k-points, another state, with opposed spins and no net moment, has a gap that is 0.13 eV wider."]}, "run_times": {"this_property": ["r²SCAN+rVV10 single point, 14 runs (spin-polarised): from 11 s (12 atoms, 64 k-points) to 35 s (24 atoms, 36 k-points) on 16 vCPUs (Intel Xeon), summing to 4.8 min.", "UppASD, classical Heisenberg Monte Carlo temperature scan with the model's ground state and spin waves (2 spins and 2 couplings per cell, supercells of some thousands of spins): 40 s on 16 vCPUs (AMD EPYC).", "Together these used 88 vCPU-minutes."]}}